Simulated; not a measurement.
{"formula": "Cs2CdI4", "space_group": "P2_1/m", "property": "phonon spectrum", "method": {"name": "harmonic phonons by finite displacements in r²SCAN+rVV10", "program": "The DFT code for the forces and phonopy 4.13 for the interpolation, with our own scripts for the force constants and sums", "known_error": "In our tests of r²SCAN on insulators without moments, the highest optical frequency at Γ, without any longitudinal shift, was typically 1.3% from the measured one (91 crystals) and the entropy at 298 K 1.2% (62), with nine in ten within about 6 and 4%, but one soft polar mode was 30% too low."}, "notes": ["The force constants are from frozen waves at 8 distinct wavevectors, on a superlattice that is at least 15 Å across.", "The LO–TO splitting is from Born charges and ε∞ found by perturbation theory with r²SCAN.", "The optical frequencies at Γ are without the shift of the longitudinal modes.", "The sums over the modes are given whether or not the crystal survives to each temperature, and leave out anharmonicity and thermal expansion.", "An instability between the calculated wavevectors could be missed, as could a weak one to a uniform strain.", "The Debye temperature is that of a Debye spectrum with the same mean frequency, and can lie far from the usual one, which rests on the sound waves.", "The dispersion's lines are in the reciprocal axes of the conventional cell, and run from Γ up to the wave that doubles the primitive cell. A point with * is interpolated, which is least sure for the lowest branches, and can make a real mode imaginary. At ζ = 0 the longitudinal modes have their shift for that direction.", "Wavevectors q are in the reciprocal axes of the conventional cell.", "The values leave out spin–orbit coupling.", "The remaining notes are on the crystal's structure and ground state.", "The gap of a halide in r²SCAN+rVV10 is typically 25 to 35% too narrow, by our tests.", "With spin–orbit coupling a gap in r²SCAN+rVV10 is usually too narrow, so it needn't be nearer the real one than the gap without."], "caution": "Some of these results are doubtful; see the notes after them.", "values": {"has_imaginary_modes": null, "highest_frequency_cm-1": 168, "optical_frequencies_at_gamma_cm-1": [15, 17, 20, 24, 27, 27, 29, 34, 35, 35, 38, 42, 43, 43, 43, 43, 45, 48, 50, 53, 56, 57, 58, 59, 62, 64, 66, 67, 69, 77, 77, 122, 122, 146, 146, 146, 148, 158, 160], "highest_longitudinal_frequency_at_gamma_cm-1": 168, "frequencies_at_zone_boundary_cm-1": {"q = (1/2, 0, 1/2)": [8, 13, 16, 20, 26, 27, 28, 28, 33, 34, 34, 35, 36, 37, 37, 42, 42, 44, 44, 45, 46, 49, 49, 56, 57, 57, 58, 60, 64, 69, 70, 70, 78, 79, 122, 123, 145, 146, 146, 148, 162, 165], "q = (1/2, 0, 0)": [10, 10, 13, 17, 17, 21, 25, 25, 27, 32, 33, 34, 37, 38, 41, 42, 44, 46, 47, 50, 51, 52, 52, 56, 57, 58, 60, 60, 64, 66, 67, 70, 76, 76, 122, 122, 144, 146, 146, 148, 160, 167], "q = (1/2, 1/2, 0)": [11, 11, 21, 21, 23, 23, 29, 29, 32, 32, 35, 35, 38, 38, 42, 42, 48, 48, 50, 50, 53, 53, 57, 57, 60, 60, 62, 62, 64, 64, 65, 65, 73, 73, 120, 120, 143, 143, 153, 153, 160, 160], "q = (0, 1/2, 0)": [13, 13, 18, 18, 20, 20, 27, 27, 32, 32, 35, 35, 39, 39, 41, 41, 44, 44, 50, 50, 53, 53, 55, 55, 59, 59, 63, 63, 65, 65, 66, 66, 74, 74, 120, 120, 144, 144, 155, 155, 158, 158], "q = (0, 0, 1/2)": [14, 16, 17, 18, 21, 23, 27, 27, 29, 32, 32, 33, 34, 37, 38, 42, 43, 44, 44, 46, 49, 50, 50, 55, 56, 57, 57, 57, 64, 66, 72, 73, 79, 83, 122, 123, 146, 146, 146, 154, 160, 161], "q = (1/2, 1/2, 1/2)": [14, 14, 21, 21, 29, 29, 31, 31, 33, 33, 34, 34, 37, 37, 42, 42, 45, 45, 48, 48, 51, 51, 56, 56, 58, 58, 60, 60, 65, 65, 69, 69, 74, 74, 120, 120, 144, 144, 154, 154, 160, 160], "q = (0, 1/2, 1/2)": [18, 18, 20, 20, 24, 24, 26, 26, 32, 32, 35, 35, 37, 37, 42, 42, 45, 45, 51, 51, 52, 52, 54, 54, 57, 57, 62, 62, 63, 63, 68, 68, 75, 75, 120, 120, 144, 144, 154, 154, 159, 159]}, "dispersion_cm-1": {"(ζ, 0, 0)": {"ζ = 0": [0, 0, 0, 15, 17, 20, 24, 27, 27, 29, 34, 35, 35, 38, 42, 43, 43, 43, 43, 45, 48, 50, 54, 56, 57, 58, 59, 64, 66, 67, 68, 76, 77, 77, 122, 122, 146, 146, 146, 148, 158, 168], "ζ = 1/4*": [8, 8, 15, 16, 19, 22, 22, 25, 27, 30, 31, 35, 36, 39, 41, 42, 42, 43, 46, 48, 49, 52, 53, 56, 57, 58, 61, 63, 64, 65, 67, 74, 76, 78, 122, 122, 145, 146, 146, 149, 159, 168], "ζ = 1/2": [10, 10, 13, 17, 17, 21, 25, 25, 27, 32, 33, 34, 37, 38, 41, 42, 44, 46, 47, 50, 51, 52, 52, 56, 57, 58, 60, 60, 64, 66, 67, 70, 76, 76, 122, 122, 144, 146, 146, 148, 160, 167]}, "(0, ζ, 0)": {"ζ = 0": [0, 0, 0, 17, 20, 23, 24, 27, 29, 29, 34, 35, 35, 38, 42, 43, 43, 43, 43, 46, 48, 50, 53, 57, 58, 59, 63, 64, 65, 66, 67, 69, 77, 77, 122, 122, 146, 146, 147, 154, 158, 160], "ζ = 1/4*": [5, 11, 17, 18, 19, 22, 26, 27, 31, 32, 33, 35, 35, 39, 42, 42, 43, 46, 47, 47, 48, 51, 54, 57, 59, 59, 62, 64, 65, 66, 67, 68, 76, 76, 121, 121, 144, 145, 151, 155, 158, 159], "ζ = 1/2": [13, 13, 18, 18, 20, 20, 27, 27, 32, 32, 35, 35, 39, 39, 41, 41, 44, 44, 50, 50, 53, 53, 55, 55, 59, 59, 63, 63, 65, 65, 66, 66, 74, 74, 120, 120, 144, 144, 155, 155, 158, 158]}, "(0, 0, ζ)": {"ζ = 0": [0, 0, 0, 15, 17, 20, 24, 27, 27, 29, 34, 35, 35, 38, 42, 43, 43, 43, 43, 45, 48, 50, 53, 56, 57, 58, 59, 63, 66, 67, 68, 69, 77, 84, 122, 123, 146, 146, 146, 155, 158, 162], "ζ = 1/4*": [8, 9, 17, 18, 19, 22, 24, 26, 27, 31, 31, 34, 36, 37, 40, 42, 43, 43, 44, 48, 49, 50, 52, 56, 56, 58, 58, 60, 63, 66, 70, 72, 78, 84, 122, 123, 146, 146, 146, 155, 159, 161], "ζ = 1/2": [14, 16, 17, 18, 21, 23, 27, 27, 29, 32, 32, 33, 34, 37, 38, 42, 43, 44, 44, 46, 49, 50, 50, 55, 56, 57, 57, 57, 64, 66, 72, 73, 79, 83, 122, 123, 146, 146, 146, 154, 160, 161]}}, "density_of_states": {"bin_width_cm-1": 10, "percent_of_modes": [1, 8, 11, 14, 15, 14, 11, 6, 0, 0, 0, 1, 4, 0, 6, 6, 2]}, "mean_frequency_cm-1": 63, "mean_frequency_by_element_cm-1": {"Cs": 47, "Cd": 101, "I": 62}, "debye_temperature_of_the_mean_frequency_K": 121, "widest_gap_cm-1": 35, "branch_groups": [{"branches": 34, "range_cm-1": [0, 85], "kinetic_energy_percent": {"I": 57, "Cs": 35}}, {"branches": 2, "range_cm-1": [120, 123], "kinetic_energy_percent": {"I": 96}}, {"branches": 6, "range_cm-1": [143, 168], "kinetic_energy_percent": {"Cd": 53, "I": 47}}], "zero_point_energy_meV_per_atom": 11.8, "vibrational_free_energy_meV_per_atom": {"50 K": 7, "100 K": -7, "200 K": -51, "298 K": -108, "600 K": -326, "1000 K": -676}, "vibrational_entropy_J_per_K_mol_atoms": {"50 K": 19.3, "100 K": 33.9, "200 K": 50.3, "298 K": 60.1, "600 K": 77.5, "1000 K": 90.2}, "isochoric_heat_capacity_J_per_K_mol_atoms": {"50 K": 18.8, "100 K": 22.8, "200 K": 24.3, "298 K": 24.7, "600 K": 24.9, "1000 K": 24.9}, "isochoric_specific_heat_at_298_K_J_per_g_K": 0.195, "mean_on_site_force_constant_N_per_m": {"Cs": 20, "Cd": 89, "I": 42}, "rms_displacement_along_one_axis_at_298_K_Å": null, "rms_displacement_along_one_axis_at_0_K_Å": null, "rms_displacement_by_axis_at_298_K_Å": null}, "structure": {"cell": {"a": 7.784, "b": 8.287, "c": 11.015, "beta": 110.95}, "sites": [["Cs", "2e", 0.1575, 0.25, 0.4655], ["Cs", "2e", 0.712, 0.25, 0.9084], ["Cd", "2e", 0.5895, 0.25, 0.2793], ["I", "2e", 0.2155, 0.25, 0.1386], ["I", "2e", 0.6891, 0.25, 0.5517], ["I", "4f", 0.2401, 0.0142, 0.786]], "relaxed_in": "r²SCAN+rVV10", "starting_structure": "a measured one from the Crystallography Open Database"}, "ground_state": {"method": "r²SCAN+rVV10", "program": "dft", "energy_above_hull_meV_per_atom": 0, "magnetic_order": "none"}, "notes_on_the_results": {"notes": ["The zone's boundary is listed only where a wave doubles the cell. The softest mode there has 74% of its kinetic energy on I and 17% on Cd, and moves the atoms mostly along b. I moves furthest.", "A mode at Γ or on the zone's boundary is too soft, beside the calculation's noise, to be sure of its frequency or that it's real, so the displacements are unsettled and may be far off, and the sums at 50 to 200 K are less sure than the rest."]}, "run_times": {"this_property": ["r²SCAN+rVV10 single point (14 atoms, 32 k-points): 25 s on 4 vCPUs (AMD EPYC).", "r²SCAN+rVV10 single point, 109 runs: from 8 s (14 atoms, 32 k-points) to 1.8 min (28 atoms, 16 k-points) on 16 vCPUs, summing to 43 min.", "r²SCAN DFPT permittivity and Born charges with their ground state (14 atoms, 18 k-points, 48-point k-mesh for the density and further k-points of its own for the field's response): 68 s on 16 vCPUs (AMD EPYC).", "phonopy, phonon spectrum and thermal properties from given force constants (14 atoms): 3 s on 4 vCPUs (AMD EPYC).", "phonopy, phonon density of states from given force constants (14 atoms): 2 s on 4 vCPUs (AMD EPYC).", "phonopy, phonon dispersion from given force constants (14 atoms): 2 s on 4 vCPUs (AMD EPYC).", "Together these used 12 vCPU-hours."]}}